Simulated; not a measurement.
{"formula": "BiInTe2", "space_group": "R3m", "property": "point defect", "of": {"defect": "In vacancy"}, "method": {"name": "r²SCAN+rVV10 supercell at one k-point, searched from several starting structures in PBEsol, corrected for its size, and set against HSE06's band edges", "program": "VASP 6.6.1, with our DFT code for the band edges and the permittivity, and pydefect 0.10.1 for the correction", "known_error": "This sort of defect wasn't checked systematically, but donors' levels deeper than 0.1 eV were 0.4 eV from measured ones on average, and anion vacancies' 0.6 eV; formation energies were 0.5 eV off for Schottky and Frenkel pairs, nearly all in halides, and a like calculation of neutral oxygen vacancies was 0.8 eV off; those tests had no host whose gap r²SCAN closes."}, "notes": ["Charges from +1 to −1 were calculated, in a supercell of 48 atoms whose images lie 12.3 Å apart. There, at one mean-value k-point, away from Γ, VASP relaxed six defect structures with PBEsol, and then, with r²SCAN+rVV10, the best at each charge that the defect held. A relaxation stops, often at its first step in the second functional, once it is predicted to gain under 4 meV more in the first or 8 meV in the second, and that gain is counted. One that runs out of steps may have up to 50 meV left. The size correction (after Kumagai and Oba) uses a static permittivity of 74 to 154 by axis, from our DFT code's perturbation theory with r²SCAN. That functional gives this crystal next to no gap, so the permittivity is a rough one, from a coarse k-mesh that avoids the points of high symmetry."], "caution": "Some of these results are doubtful; see the notes after them.", "values": {"host_band_gap_eV": 0.15, "stable_charges": [0, -1], "transition_levels": [{"charges": "0/-1", "above_valence_band_eV": 0.0, "below_conduction_band_eV": 0.15, "kind": "shallow acceptor"}], "formation_energy_with_fermi_level_at_valence_band_top_eV": {"0": -0.56, "-1": -0.56}, "formation_energy_with_fermi_level_in_mid_gap_eV": -0.63, "growth_for_these_energies": {"favours_the_defect": "most", "chemical_potentials_from_elements_at_0_K_eV": {"In": -0.46}, "in_equilibrium_with": ["the phases into which the crystal would decompose, in its place", "solid Bi₂Te₃ from the Materials Project", "solid InTe (structure by analogy)", "solid BiInTe from OQMD"]}}, "structure": {"cell": {"a": 4.412, "c": 24.324}, "sites": [["Bi", "3a", 0, 0, 0], ["In", "3a", 0, 0, 0.1724], ["Te", "3a", 0, 0, 0.4075], ["Te", "3a", 0, 0, 0.5879]], "relaxed_in": "r²SCAN+rVV10", "starting_structure": "a calculated one from the Alexandria database"}, "ground_state": {"method": "r²SCAN+rVV10", "program": "our DFT code", "energy_above_hull_meV_per_atom": 90, "magnetic_order": "none"}, "notes_on_the_results": {"notes": ["The perfect crystal gains by a distortion that a defect or a carrier set off in another calculation, so it is probably unstable at 0 K, and these numbers are for the undistorted form.", "Its formation energy is below zero at every Fermi level, so either the crystal takes up this defect in bulk, or a competing phase that would limit it isn't listed.", "Aligned by the mean electrostatic potential, HSE06's valence-band top lies 0.08 eV below r²SCAN+rVV10's, and its conduction-band bottom 0.10 eV above r²SCAN+rVV10's, whose bands overlap by 0.03 eV with the supercell's settings. Since its bands meet or nearly do, r²SCAN+rVV10's edges needn't be the same states as HSE06's, so whatever rests on them is rough. Spin–orbit coupling is left out, and may narrow that gap by up to about 1 eV. Unless it is said below, a deep level stays put while those edges move, so its depth changes by that edge's shift.", "The level (0/−1) is shallow: no deeper state of its hole was found by a search that began in PBEsol, and a hydrogen-like model with a calculated band mass of 0.11 free-electron masses binds it by under 0.01 eV.", "At a charge of −1, its 6 nearest Te (at first 3.24 to 3.49 Å away) move by under 0.05 Å on average.", "These energies put the crystal 90 meV per atom above its competing phases of other formulas, so it is taken as level with them, which narrows the chemical potentials' range or fixes them.", "No growth is in equilibrium with so unstable a crystal. Its own atoms' chemical potentials are on average 0.09 eV higher than those that are used, and one element's may be many times that, which would shift the formation energies, but not the levels.", "With so narrow a gap in r²SCAN the bands are far from parabolic, so the band mass is rough, and so is a shallow level's depth.", "The remaining notes are on the crystal's structure and ground state.", "Another structure of this formula, one built by analogy with a form of TlBiTe₂, in space group R-3m, lies 45 meV per atom below the crystal.", "The ground state's bands, in r²SCAN+rVV10, touch or overlap only slightly, and that functional can close a real gap."]}, "run_times": {"this_property": ["Our DFT code, r²SCAN single point, 2 runs (4 atoms): 5 s (75 k-points) and 28 s (1,728 k-points) on 4 vCPUs (AMD EPYC).", "Our DFT code, r²SCAN single point with band energies, 3 runs (4 atoms): from 10 s (392 k-points, bands at 11 k-points) to 20 s (392 k-points, bands at 181 k-points) on 4 vCPUs, summing to 42 s.", "Our DFT code, r²SCAN single point with band energies (4 atoms, 392 k-points, bands at 612 k-points): 17 s on 16 vCPUs (AMD EPYC).", "Our DFT code, HSE06 single point with band energies, 3 runs (4 atoms, 108 k-points): from 23 s (bands at 3 k-points) to 55 s (bands at 6 k-points) on 16 vCPUs (Intel Xeon), summing to 1.9 min.", "Our DFT code, r²SCAN DFPT permittivity and Born charges with their ground state (4 atoms, 64 k-points): 2.5 min on 4 vCPUs (Intel Xeon).", "Our DFT code, r²SCAN DFPT Γ-point phonons with their ground state (4 atoms, 64 k-points): 5.5 min on 4 vCPUs (Intel Xeon).", "pydefect, finite-size charge corrections, 5 runs: 2 to 3 s each on 4 vCPUs (Intel Xeon), summing to 11 s.", "Its runs, timed or not, include those on the perfect crystal, and any on an element, but not those behind its hull of competing phases."]}}